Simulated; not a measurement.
{"formula": "LiTeO2Br", "space_group": "P2_1/m", "property": "orbital make-up of the electronic states", "method": {"name": "r²SCAN+rVV10, with Löwdin's projections of the states", "program": "our DFT code", "known_error": "In our tests on 61 crystals, our DFT code and VASP agreed within 0.05 eV on a centre and 1 point on a share nine times in ten, but another choice of orbitals often changes a share by 10 to 60% of itself, and typically moves a centre by 0.1 eV, or by 0.3 for an early metal's d and 0.7 for a metal's p."}, "notes": ["Our DFT code projects the states on free atoms' orbitals, made orthogonal by Löwdin's method, and our own script averages over energy, so counts and shares are approximate.", "A shell's centre is the mean energy of the middle 80% of its filled states, over all its element's atoms, and its marks are the means around their 10% and 90% points. Its count includes its share of the bonds, so a formally empty shell has one too.", "What a shell has below the lowest energy that is counted, as in the 2s bands of N, O and F, is left out, so its count can be short.", "Energies are from the valence-band top, and states are counted down to −12 eV, or −17 for Te 5s. A shell may have gaps between its marks, so its centre is a mean and needn't be a level. Weight in a distant band can pull a mark far out, and the centre too.", "The shares of the highest filled and the lowest empty state are means over any states that are degenerate with them. Those within 0.3 eV can differ, since a flatter band nearby can outweigh that state.", "The rest of the states lies in shells that aren't named, such as most elements' outer s, or in no orbital, as between the atoms. Most metals' empty p shells aren't projected on, so their neighbours' counts and shares take in part of that weight.", "These states are calculated without spin–orbit coupling, which would split Br 4p and Te 5p.", "The remaining notes are on the crystal's structure and ground state.", "The gap in r²SCAN+rVV10 is typically 20 to 30% too narrow, by our tests."], "values": {"filled_shells": {"Te 5s": {"electrons_per_atom": 1.5, "centre_eV": -9.14, "lower_mark_eV": -11.8, "upper_mark_eV": -1.1}, "Te 5p": {"electrons_per_atom": 1.9, "centre_eV": -5.06, "lower_mark_eV": -7.4, "upper_mark_eV": -2.2}, "Br 4p": {"electrons_per_atom": 5.5, "centre_eV": -1.55, "lower_mark_eV": -3.4, "upper_mark_eV": -0.5}, "O 2p": {"electrons_per_atom": 5.0, "centre_eV": -3.64, "lower_mark_eV": -7.4, "upper_mark_eV": -1.7}}, "shares_within_0.3_eV_of_the_valence_band_top_percent": {"Br 4p": 67, "O 2p": 18, "Te 5s": 11, "Te 5p": 2, "the rest": 2}, "shares_within_0.3_eV_of_the_conduction_band_bottom_percent": {"Te 5p": 62, "O 2p": 12, "Br 4p": 10, "the rest": 17}, "shares_of_the_highest_filled_state_percent": {"Br 4p": 60, "O 2p": 23, "Te 5s": 14, "Te 5p": 2, "the rest": 2}, "shares_of_the_lowest_empty_state_percent": {"Te 5p": 63, "O 2p": 10, "Br 4p": 8, "the rest": 18}}, "structure": {"cell": {"a": 6.041, "b": 3.99, "c": 7.105, "beta": 95.04}, "sites": [["Li", "2e", 0.1032, 0.25, 0.4013], ["Te", "2e", 0.1795, 0.25, 0.8847], ["Br", "2e", 0.5067, 0.25, 0.2877], ["O", "2e", 0.0046, 0.25, 0.6578], ["O", "2e", 0.9351, 0.25, 0.0715]], "relaxed_in": "r²SCAN+rVV10", "starting_structure": "a calculated one from the Alexandria database"}, "ground_state": {"method": "r²SCAN+rVV10", "program": "our DFT code", "energy_above_hull_meV_per_atom": 0, "magnetic_order": "none"}, "run_times": {"this_property": ["Our DFT code, r²SCAN+rVV10 single point with density of states (10 atoms, 112 k-points, 1,008-point k-mesh for the density of states): 22 s on 16 vCPUs (Intel Xeon)."]}}